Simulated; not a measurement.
{"formula": "ZnSn", "space_group": "P6_3/mmc", "property": "electric field gradients and quadrupole couplings", "method": {"name": "r²SCAN", "program": "dft", "known_error": "In our tests on 74 crystals, 83 quadrupole couplings of various elements lay typically 10% from the measured ones, and within 25% four times in five, though small ones can be far off."}, "notes": ["The gradients are for atoms at rest. Vzz is the tensor's principal value of largest size. A coupling is the size of eQVzz/h, for the isotope's tabulated quadrupole moment Q (Stone, IAEA, INDC(NDS)-0833, 2021).", "Spin–orbit coupling is left out, which can move the gradients at and beside Sn. In our tests it moved some heavy elements' by next to nothing, and Bi's in Bi₂Se₃ by over half.", "The remaining notes are on the crystal's structure and ground state.", "r²SCAN puts grey tin, the reference for Sn, about 0.1 eV per atom too far below white tin, the metal (against the real difference in Mehl et al., arXiv:2010.07168). So a metal's formation energy can be about 0.1 eV too high for each Sn atom, as our fit to measured intermetallics also finds, with a wide scatter. That changes its energy above the hull only where elemental Sn is a competing phase."], "caution": "Some of these results are doubtful; see the notes after them.", "values": {"sites": {"Zn": {"Vzz_1e21_V_per_m2": -1.22, "asymmetry": 0.0, "Vzz_axis": "along c (towards a neighbouring Zn)", "isotope": "67Zn", "quadrupole_coupling_size_MHz": 3.6, "highest_NQR_line_MHz": 1.08}, "Sn": {"Vzz_1e21_V_per_m2": 4.25, "asymmetry": 0.0}}}, "structure": {"cell": {"a": 4.411, "c": 5.171}, "sites": [["Zn", "2a", 0, 0, 0], ["Sn", "2c", "1/3", "2/3", 0.25]], "relaxed_in": "r²SCAN", "starting_structure": "a calculated one from the Alexandria database"}, "ground_state": {"method": "r²SCAN", "program": "dft", "energy_above_hull_meV_per_atom": 110, "magnetic_order": "none"}, "notes_on_the_results": {"notes": ["At Zn, a coarser mesh of k-points changes the gradient by 5%.", "At Sn, a coarser mesh of k-points may change the gradient by up to a quarter, or by 0.04 × 10²¹ V/m² where it is small."]}, "run_times": {"this_property": ["r²SCAN single point with electric field gradients (4 atoms, 13,750 k-points): 10 s on 16 vCPUs (AMD EPYC).", "r²SCAN single point with electric field gradients (4 atoms, 5,776 k-points): 17 s on 4 vCPUs (AMD EPYC).", "Together these used 3.8 vCPU-minutes."]}}